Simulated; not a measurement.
{"formula": "BP", "space_group": "P6_3mc", "property": "core-level shift in X-ray photoemission", "of": {"line": "P 2p", "reference": "CoP, in space group 62"}, "method": {"name": "r²SCAN without spin–orbit coupling, with a core electron taken out of one atom in a supercell of 72 atoms, and the valence electrons relaxed (ΔSCF). Our own script subtracts the reference crystal's result", "program": "VASP 6.6.1, with our DFT code and pydefect 0.10.1 for a charged supercell's images", "known_error": "In our tests on 31 lines of mostly covalent crystals with a gap and no oxygen or halogen, it missed the measured shifts by 0.3 eV on average, usually too high, and by about 0.9 in diamond, AlN and ZnS, while in ionic oxides most shifts were about 1 eV too high."}, "notes": ["The hole leaves the supercell charged. The screening part includes a correction of +0.25 eV for its periodic images, with the electrons' permittivity of 8.5 to 9.0 that our DFT code gives in r²SCAN.", "Counted from the valence band's top, as the known error's measurements of such crystals are too, a shift tells as much of that top as of the atom's charge. Counted from the Fermi level, as most spectra are, the line would lie higher by up to that top's real distance from the conduction band. The top is r²SCAN's, whose error differs between kinds of state, so a small shift between two crystals with unlike tops may be the functional's.", "A positive shift is a higher binding energy than the reference's. The initial-state part is from the level's depth in the ground state, and the screening part is positive where the hole is screened less well than in the reference. Satellites, vibrations and surfaces are left out.", "The level's depth is from the crystal's own cell, and the screening part from two runs of the supercell with the same settings, with the hole and without. There the hole's atom is a species of its own, and the others may have softer PAW files.", "The reference was calculated at its measured structure.", "The remaining notes are on the crystal's structure and ground state.", "A real form can lie above another if it is made at high pressure or temperature. DFT can also misrank two forms, as r²SCAN puts rutile above anatase, and hcp Co above bcc.", "The gap in r²SCAN is typically 20 to 30% too narrow, by our tests."], "structure": {"cell": {"a": 3.191, "c": 5.295}, "sites": [["B", "2b", "1/3", "2/3", 0], ["P", "2b", "1/3", "2/3", 0.3742]], "relaxed_in": "r²SCAN", "starting_structure": "a calculated one from the Materials Project"}, "values": {"binding_energy_from_the_valence_band_top_eV": 129.5, "binding_energy_shift_eV": 0.0, "initial_state_part_eV": -0.96, "screening_part_eV": 0.96, "counted_from": "the valence band's top", "reference_counted_from": "the Fermi level"}, "ground_state": {"method": "r²SCAN", "program": "our DFT code", "energy_above_hull_meV_per_atom": 14, "magnetic_order": "none"}, "notes_on_the_results": {"notes": ["The remaining notes are on the crystal's structure and ground state.", "The crystal lies 14 meV per atom above another structure of this formula, a measured one (COD 9008835) in space group F-43m."]}, "run_times": {"this_property": ["Our DFT code, r²SCAN DFPT permittivity and Born charges with their ground state (4 atoms, 486 k-points, 600-point k-mesh for the field's response in a reduced basis): 15 s on 4 vCPUs (AMD EPYC).", "pydefect, image-charge correction: 2 s on 4 vCPUs (AMD EPYC).", "Its runs, timed or not, include those on its reference."]}}